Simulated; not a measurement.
{"formula": "CuInZrSeS2", "space_group": "Cmcm", "property": "Seebeck coefficient against doping and temperature", "of": {"carriers": "holes"}, "method": {"name": "Boltzmann equation at a constant relaxation time, on r²SCAN's bands with spin–orbit coupling", "program": "The DFT code and BoltzTraP2 26.3.1", "known_error": "In our tests on 18 doped crystals with gaps under 1 eV in r²SCAN, it missed 76 measured coefficients by 24 μV/K in the median, and nine in ten by under 100. Our checks add no k-points between the lines that a note describes, so a value can occasionally be off by several times what they show, above all where many bands cross near an edge, as in a supercell."}, "notes": ["Each mass is that of one parabolic band with as many holes and the same conductivity or Seebeck coefficient. Those are of the holes alone, and count the undoped crystal's own among them.", "The values without an axis are for grains of all orientations side by side.", "While one sign of carrier conducts, the coefficient depends on how the relaxation time changes with energy, and not on its length. The second set of values has scattering in proportion to the density of states, which in doped crystals missed measurements by more, nearly always falling short, and sometimes had the wrong sign.", "The highest power factor is sought among the dopings of 10¹⁷ to 10²¹ per cm³ that give the coefficient the carriers' own sign, and leave the Fermi level within 0.5 eV of the gap.", "Doping only moves the Fermi level in the static crystal's bands, which is crude at 10²¹ per cm³. Phonon drag and polarons are left out, and whether the crystal can be so doped or so heated isn't calculated.", "The remaining notes are on the crystal's structure and ground state.", "r²SCAN puts Cu's and Ag's filled d levels too high, so such a compound's gap is typically 0.6 to 1.1 eV too narrow, and can close."], "caution": "Some of these results are doubtful; see the notes after them.", "structure": {"cell": {"a": 3.74, "b": 14.302, "c": 10.024}, "sites": [["Cu", "4c", 0, 0.464, 0.25], ["In", "4c", 0, 0.7577, 0.25], ["Zr", "4a", 0, 0, 0], ["Se", "4c", 0, 0.0745, 0.25], ["S", "8f", 0, 0.3806, 0.0572]], "relaxed_in": "r²SCAN", "starting_structure": "a calculated one from the Open Quantum Materials Database"}, "values": {"net_doping_per_cm3": [1e+18, 1e+19, 1e+20, 1e+21], "seebeck_coefficient_microvolt_per_K": {"300 K": [541, 348, 175, 49], "600 K": [492, 447, 257, 88], "900 K": [1, 280, 300, 123]}, "seebeck_coefficient_with_scattering_by_density_of_states_microvolt_per_K": {"300 K": [443, 253, 114, 22], "600 K": [485, 376, 196, 46], "900 K": [108, 296, 242, 72]}, "seebeck_coefficient_by_axis_microvolt_per_K": {"a": {"300 K": [535, 342, 175, 51], "600 K": [379, 448, 260, 97], "900 K": [-174, 158, 306, 136]}, "b": {"300 K": [561, 370, 215, 72], "600 K": [625, 502, 309, 108], "900 K": [282, 432, 338, 134]}, "c": {"300 K": [545, 350, 170, 38], "600 K": [586, 436, 243, 72], "900 K": [311, 404, 284, 102]}}, "conductivity_over_relaxation_time_1e18_per_ohm_m_s": {"300 K": [0.032, 0.32, 3.0, 28], "600 K": [0.036, 0.29, 2.9, 26], "900 K": [0.31, 0.41, 2.7, 23]}, "conductivity_over_relaxation_time_by_axis_1e18_per_ohm_m_s": {"a": {"300 K": [0.043, 0.42, 3.9, 37], "600 K": [0.051, 0.38, 3.8, 35], "900 K": [0.59, 0.63, 3.6, 33]}, "b": {"300 K": [0.0059, 0.059, 0.58, 12], "600 K": [0.0089, 0.077, 0.81, 11], "900 K": [0.071, 0.12, 0.9, 9.8]}, "c": {"300 K": [0.048, 0.48, 4.6, 35], "600 K": [0.048, 0.42, 4.1, 32], "900 K": [0.27, 0.47, 3.5, 28]}}, "undoped_seebeck_coefficient_microvolt_per_K": {"300 K": null, "600 K": -49, "900 K": -42}, "undoped_seebeck_coefficient_with_scattering_by_density_of_states_microvolt_per_K": {"300 K": 337, "600 K": 138, "900 K": 73}, "undoped_seebeck_coefficient_by_axis_microvolt_per_K": {"a": {"300 K": -456, "600 K": -288, "900 K": -213}, "b": {"300 K": 400, "600 K": 303, "900 K": 248}, "c": {"300 K": 685, "600 K": 405, "900 K": 286}}, "undoped_conductivity_over_relaxation_time_1e18_per_ohm_m_s": {"300 K": 1.4e-05, "600 K": 0.021, "900 K": 0.31}, "undoped_conductivity_over_relaxation_time_by_axis_1e18_per_ohm_m_s": {"a": {"300 K": 2.6e-05, "600 K": 0.041, "900 K": 0.61}, "b": {"300 K": 1.9e-06, "600 K": 0.0039, "900 K": 0.068}, "c": {"300 K": 1.3e-05, "600 K": 0.019, "900 K": 0.26}}, "undoped_carriers_of_each_sign_per_cm3": {"300 K": 210000000000000.0, "600 K": 3.5e+17, "900 K": 5.5e+18}, "fermi_level_below_the_valence_band_top_eV": {"300 K": [-0.09, -0.03, 0.05, 0.22], "600 K": [-0.24, -0.13, 0.0, 0.21], "900 K": [-0.29, -0.23, -0.06, 0.18]}, "conductivity_mass_in_electron_masses": {"300 K": [0.87, 0.88, 0.93, 1.0], "600 K": [0.96, 0.96, 0.97, 1.1], "900 K": [1.0, 1.0, 1.1, 1.2]}, "seebeck_mass_in_electron_masses": {"300 K": [1.5, 1.5, 1.7, 1.6], "600 K": [1.6, 1.6, 1.7, 1.6], "900 K": [null, 1.6, 1.6, 1.5]}, "highest_power_factor_over_relaxation_time_1e10_W_per_m_K2_s": {"300 K": 10, "600 K": 25, "900 K": 38}, "doping_at_that_power_factor_per_cm3": {"300 K": 2e+20, "600 K": 4e+20, "900 K": 6e+20}, "seebeck_coefficient_at_that_power_factor_microvolt_per_K": {"300 K": 124, "600 K": 150, "900 K": 164}, "gap_of_these_bands_eV": 0.63}, "ground_state": {"method": "r²SCAN", "program": "dft", "energy_above_hull_meV_per_atom": 82, "magnetic_order": "none"}, "notes_on_the_results": {"notes": ["The undoped crystal's own electrons and holes change the coefficient by 10 μV/K or more up to 10¹⁸ per cm³ at 600 K and up to 10¹⁹ at 900 K, and the second set's often at heavier doping and lower temperature too. Those values hang on the gap, and on giving electrons and holes the same relaxation time. r²SCAN usually makes a gap too narrow.", "The bands have a gap of 0.63 eV, against a gap of 0.67 eV without spin–orbit coupling.", "Within 0.3 eV of their top, the valence bands have maxima at the zone-boundary point k = (0, 1, 0) (one valley), at the zone-boundary point k = (0, 1, 0) (one valley, 0.09 eV lower) and at Γ (one valley, 0.10 eV lower). Here k is in the reciprocal axes of the conventional cell. Valleys with a barrier of under 15 meV between them count as one. Where two bands cross, the interpolation can make the crossing look like a valley.", "The sums count the calculated bands' states within 1.2 eV of the band edges, with BoltzTraP2's limit on the Fermi function's argument (fd._FD_XMAX) set to 60. For the second set, our script finds the mean squared velocity at each energy in bins of 0.005 meV, on up to eight randomly shifted k-meshes.", "BoltzTraP2 interpolated the bands from 632 k-points that symmetry leaves distinct, and misses further points near the edges by about 1 meV. The crystal's lattice planes lie up to 10.0 Å apart, so each k-point near a band edge was put on a line of 12 across the zone, at right angles to those planes. As a check, the sums were repeated with lines of half as many, and with a Fourier series that is smoother from one line to the next, each time with other random shifts. That changes the given tables of Seebeck coefficients and conductivities by 4% or less, with a coefficient's size taken as at least 86 μV/K and at most 500. Any that it changes by over 5%, or doesn't give, is null, as is an axis's coefficient wherever its conductivity is. So is any mass or power factor that rests on one, or itself changes by over 10%, or whose best doping isn't settled. A Seebeck mass is also null where the coefficient is under 10 μV/K in size.", "The undoped values hang on the gap, and the coefficient above all on the assumption that electrons and holes have the same relaxation time. At 600 and 900 K the two sets disagree even in its sign, so the bands alone don't settle it. At 300 K they hold only for a perfect crystal, since a real one's defects can outnumber so few carriers."]}, "run_times": {"this_property": ["r²SCAN+SOC single point with band energies, 3 runs (12 atoms, 80 k-points): from 30 s (bands at 34 k-points) to 1.9 min (bands at 205 k-points) on 16 vCPUs (Intel Xeon), summing to 3.6 min.", "r²SCAN+SOC single point with band energies, 2 runs (12 atoms, 80 k-points): 55 s (bands at 156 k-points) and 61 s (bands at 155 k-points) on 16 vCPUs (Intel Xeon).", "BoltzTraP2, band interpolation and Boltzmann transport, 3 runs (12 atoms, 11 bands): from 12 s (494 irreducible k-points) to 14 s (632 irreducible k-points) on 4 vCPUs (AMD EPYC), summing to 38 s.", "BoltzTraP2, band interpolation and search for valleys (12 atoms, 11 bands, 327 irreducible k-points): 3 s on 4 vCPUs (AMD EPYC).", "Together these used 91 vCPU-minutes."]}}